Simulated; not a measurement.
{"formula": "BiCu2O3", "space_group": "P2_1/c", "property": "magnetic ground state among collinear orders", "method": {"name": "r²SCAN", "program": "dft", "known_error": "On oxides and halides that come out as metals without a U in our tests, it told rightly whether a magnet has a net moment or is an antiferromagnet in 25 of 44, and gave moments to 32 of 38 that have no magnetic order. Its competing phases and elements may have used any of our builds. Put on one zero, their energies agreed within 0.13 meV per atom in nine of ten, but about one magnetic run in fifty ended in another state."}, "notes": ["The moments are spins alone, and a site's is that within a sphere whose radius is about 0.4 of its atom's shortest bond.", "A label such as Cu1 counts that element's sites, in the structure's order.", "The values with spin–orbit coupling rest on a further run, with no atom moved and the spins started along c. All the others leave it out.", "r²SCAN binds monovalent Cu in oxides too weakly against divalent Cu and the metal, by about 0.1 eV for each Cu atom in our test against measurement. So it makes Cu₂O unstable against CuO and Cu, though the real one is stable.", "Without a U, r²SCAN can turn an insulating oxide or halide with moments into a metal.", "r²SCAN can give a metal moments that are too large, or that the real one lacks, and can choose the wrong order."], "caution": "Some of these results are doubtful; see the notes after them.", "values": {"magnetic_order": "ferromagnetic", "kind_of_order_is_decided_in_this_method": true, "net_moment_μB_per_formula_unit": 1.0, "magnetisation_T": 0.14, "site_moments_μB": {"Cu1": 0.59, "Cu2": 0.07, "Cu3": 0.33, "O1": 0.12, "O2": 0.11, "O3": 0.08}, "spin_polarisation_at_fermi_level_percent": -94, "whole_band_gap_of_the_insulating_spin_eV": 2.27, "with_spin_orbit": {"sizes_of_spin_moments_μB": {"Cu": {"from": 0.07, "to": 0.59}}, "net_spin_moment_μB_per_formula_unit": 0.99}, "without_it_on_the_same_k_points": {"sizes_of_spin_moments_μB": {"Cu": {"from": 0.07, "to": 0.59}}, "net_spin_moment_μB_per_formula_unit": 1.0}, "list_of_orders": [{"order": "parallel spins", "energy_meV_per_magnetic_atom": 0}, {"order": "spins opposed in none of the Cu3–Cu3 pairs at 2.90 Å, half of the Cu1–Cu3 pairs at 3.09 Å and half at 5.12 Å", "energy_meV_per_magnetic_atom": 5.1}, {"order": "spins opposed in none of the Cu3–Cu3 pairs at 2.90 Å, all of the Cu1–Cu3 pairs at 3.09 Å and all at 5.12 Å", "energy_meV_per_magnetic_atom": 7.8}, {"order": "spins opposed in all of the Cu3–Cu3 pairs at 2.90 Å, half of the Cu1–Cu3 pairs at 3.09 Å and half at 5.12 Å", "energy_meV_per_magnetic_atom": 10.1}]}, "structure": {"cell": {"a": 6.02, "b": 5.774, "c": 10.969, "beta": 120.91}, "sites": [["Bi", "4e", 0.1437, 0.0239, 0.3932], ["Cu", "2a", 0, 0, 0], ["Cu", "2b", 0.5, 0, 0], ["Cu", "4e", 0.4833, 0.7185, 0.7567], ["O", "4e", 0.127, 0.6632, 0.6789], ["O", "4e", 0.1777, 0.2064, 0.5868], ["O", "4e", 0.499, 0.722, 0.0771]], "relaxed_in": "r²SCAN", "starting_structure": "a guess, made by putting other elements into another crystal's structure, and relaxing or resizing it with learned potentials"}, "ground_state": {"method": "r²SCAN", "program": "dft", "energy_above_hull_meV_per_atom": 104}, "notes_on_the_results": {"notes": ["By their coarse meshes of k-points, the list's energies can be several meV off.", "The polarisation is averaged over about 0.1 eV, and is negative since it favours the minority spin.", "Learned potentials relaxed some other structures of this formula and put them higher, and DFT didn't calculate them, so one may still be lower.", "This is the lowest state found from 17 collinear starts. The list's distances and energies, per magnetic atom, are from rougher runs with fewer k-points, on the structure relaxed from parallel spins. With the two compared states relaxed and with the full k-points, the best other state (spins opposed in none of the Cu3–Cu3 pairs at 2.90 Å, all of Cu1–Cu3 at 3.09 Å and all at 5.12 Å) lies 4.5 meV per magnetic atom higher. The list leaves out further states, from +10.4 up. The atoms that count as magnetic here are 3/4 of the Cu.", "The ground state's Fermi level lies about 0.5 eV below a gap of about 0.4 eV, with 2 holes between them for every 24 atoms. It is a half-metal, with its gap in the majority spin. The polarisation's average reaches an edge of that gap, so the polarisation isn't a half-metal's 100% in the other spin, and the crystal may only be near one."]}}